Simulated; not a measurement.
{"formula": "Sc2V3Si4", "space_group": "P4_12_12", "property": "surface energy and work function", "of": {"face": "(0 0 1)", "termination": "half a plane of V, with Sc at 0.37 Å beneath it as cut"}, "method": {"name": "r²SCAN on a slab", "program": "dft", "known_error": "In our r²SCAN tests on four faces of Fe and Ni, work functions were 0.25 to 1.0 eV too low, and Fe's mean surface energy matched measurement; other magnets' are untested."}, "notes": ["The slab was started in the crystal's magnetic order, and no other was tried at the face.", "The surface stress is rough: in our test on one face of a metal, it went from 0.8 to 1.9 N/m with the mesh and the thickness.", "The cut leaves half of one plane on each side, and a face that ends in a whole plane can have very different values.", "The slab is bare and stoichiometric. A learned potential (PET-OMat) chose its cut and starting positions, from which r²SCAN relaxed it. A reconstruction may have been missed, and no other thickness was tried."], "caution": "The crystal's structure or ground state is in some doubt; see the notes after the results.", "structure": {"cell": {"a": 6.605, "c": 12.228}, "sites": [["Sc", "8b", 0.0021, 0.3376, 0.2196], ["V", "4a", 0.1689, 0.1689, 0], ["V", "8b", 0.0084, 0.8433, 0.1236], ["Si", "8b", 0.0408, 0.294, 0.8141], ["Si", "8b", 0.1297, 0.7965, 0.9303]], "relaxed_in": "r²SCAN", "starting_structure": "a calculated one from the Materials Project", "slab": {"atoms": 72, "thickness_A": 12.2, "surface_cell": {"a": 9.34, "b": 9.34, "gamma": 90.0}}}, "values": {"surface_energy_J_per_m2": 2.29, "work_function_eV": 3.72, "tensile_surface_stress_averaged_over_directions_N_per_m": 1.0, "outer_atoms_move_out_from_slab_middle_A": {"V": -0.14}}, "ground_state": {"method": "r²SCAN", "program": "dft", "energy_above_hull_meV_per_atom": 0, "magnetic_order": "ferrimagnetic", "kind_of_order_is_decided_in_this_method": false}, "notes_on_the_results": {"notes": ["The cut breaks 16.0 V–Si (2.51 to 2.62 Å), 13.8 Sc–Si (2.71 to 2.86 Å), 13.8 Sc–V (3.11 to 3.17 Å), 6.9 Sc–Sc (3.26 to 3.41 Å), 4.6 Si–Si (2.40 Å) and 4.6 V–V (2.83 to 2.87 Å) bonds per nm², for the two new faces together.", "Another cut of this face gives 2.3 J/m², as the mean of its two sides.", "The remaining notes are on the crystal's structure and ground state.", "The magnetic order is undecided, since the lowest states are too close to rank with confidence. DFT often gives a metal weak moments that the real one lacks, so this one's may not be real."]}, "run_times": {"this_property": ["The learned potential PET-OMat, first guess at the structure, which DFT may not use (36 atoms): 11 s on 4 vCPUs (AMD EPYC).", "The learned potential PET-OMat, screening and relaxations of candidate slabs, 4 runs: from 59 s (at most 96 atoms, 1 face) to 3.1 min (at most 163 atoms, 9 faces) on 16 vCPUs (AMD EPYC), summing to 8.7 min.", "r²SCAN relaxation in a fixed cell, 4 runs (spin-polarised, cell with vacuum): from 2.6 min (36 atoms, 36 k-points, 5 steps) to 6.2 min (108 atoms, 12 k-points, 5 steps) on 16 vCPUs (AMD EPYC), summing to 18 min.", "r²SCAN single point, 8 runs (spin-polarised): from 2.1 min (36 atoms, 486 k-points) to 11 min (108 atoms, 30 k-points, cell with vacuum) on 16 vCPUs (AMD EPYC), summing to 41 min.", "Together these used 18 vCPU-hours.", "These runs were for 4 cuts of its faces together."]}}